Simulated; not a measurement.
{"formula": "La3InGa2", "space_group": "P4/mmm", "property": "relaxed structure and formation energy", "method": {"name": "r²SCAN", "program": "dft", "known_error": "On alloys and other crystals with few anions or none in our tests, it missed measured formation enthalpies by 0.05 eV per atom and volumes by 1.5% on average. Its competing phases and elements may have used any of our builds. Put on one zero, their energies agreed within 0.13 meV per atom in nine of ten, but about one magnetic run in fifty ended in another state."}, "notes": ["The hull is built from a list of measured and predicted phases of these elements, in the same method. Most of those were relaxed by a learned potential and then loosely by DFT, which in a few left the potential's cell as it was.", "The states at the Fermi level are averaged over about 0.1 eV.", "A label such as La1 counts that element's sites, in the structure's order.", "The formation energy is relative to double hcp La, tetragonal In and α-Ga.", "Our list of phases has no other structure of this formula, so none was compared."], "structure": {"cell": {"a": 3.824, "c": 11.567}, "sites": [["La", "1a", 0, 0, 0], ["La", "2g", 0, 0, 0.3202], ["In", "1d", 0.5, 0.5, 0.5], ["Ga", "2h", 0.5, 0.5, 0.1602]], "relaxed_in": "r²SCAN", "before_relaxation": {"source": "a calculated one from the Alexandria database", "space_group": "P4/mmm", "cell": {"a": 3.809, "c": 11.663}, "sites": [["La", "1a", 0, 0, 0], ["La", "2g", 0, 0, 0.3191], ["In", "1d", 0.5, 0.5, 0.5], ["Ga", "2h", 0.5, 0.5, 0.16]]}}, "values": {"formation_energy_eV_per_atom": -0.624, "energy_above_hull_meV_per_atom": 56, "cohesive_energy_eV_per_atom": 3.94, "band_gap_eV": 0.0, "states_at_fermi_level_per_eV_per_atom": 0.44, "unenhanced_sommerfeld_coefficient_mJ_per_K2_per_mol_of_atoms": 1.04, "density_g_per_cm3": 6.59, "volume_Å3_per_atom": 28.19, "magnetic_order": "none", "dimensions_of_bonding": 3, "is_polar": false, "nearest_neighbours_Å": {"La–Ga": 3.28, "La–In": 3.41}, "neighbours": {"La1": "8 Ga at 3.28 Å and 6 La (2 at 3.70 and 4 at 3.82 Å)", "La2": "4 Ga at 3.28 Å, 4 In at 3.41 Å and 5 La (1 at 3.70 and 4 at 3.82 Å)", "In": "8 La at 3.41 Å", "Ga": "8 La at 3.28 Å"}, "shortest_distances_of_other_pairs_Å": {"Ga–Ga": 3.71, "In–In": 3.82, "In–Ga": 3.93}, "lowest_mixture_of_other_formulas": [{"formula": "LaGa", "space_group": "Cmcm", "share_of_atoms": 0.667, "formation_energy_eV_per_atom": -0.69, "structure_is_from": "the Materials Project"}, {"formula": "LaIn", "space_group": "I4/mmm", "share_of_atoms": 0.333, "formation_energy_eV_per_atom": -0.66, "structure_is_from": "our own calculations"}], "energy_above_that_mixture_meV_per_atom": 56}, "notes_on_the_results": {"notes": ["DFT reaches this structure both by itself and after a learned potential has taken the relaxation's first steps. No distortion of lower symmetry was looked for, except any that an order of spins or orbitals brings, so the crystal may be unstable against one.", "No lower state came from starting with parallel or opposed spins."]}, "run_times": {"relaxation_and_ground_state": ["The learned potential PET-MAD, first guess at the structure, which DFT may not use (6 atoms): 13 s on 4 vCPUs (Intel Xeon).", "r²SCAN single point, 14 runs: from 6 s (6 atoms, 200 k-points, light settings) to 16 s (6 atoms, 50 k-points, spin-polarised) on 4 vCPUs (AMD EPYC), summing to 2.6 min.", "r²SCAN single point (12 atoms, 128 k-points, spin-polarised, light settings): 9 s on 16 vCPUs (AMD EPYC).", "r²SCAN relaxation, 3 runs (6 atoms): from 8 s (100 k-points, 2 steps) to 25 s (256 k-points, 9 steps) on 4 vCPUs (AMD EPYC), summing to 45 s.", "r²SCAN single point with band energies (6 atoms, 256 k-points, bands at 126 k-points): 10 s on 4 vCPUs (AMD EPYC).", "Together these used 17 vCPU-minutes."]}}